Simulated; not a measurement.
{"formula": "La6As2Te3S", "space_group": "C2/m", "property": "band gap", "method": {"name": "HSE06, without phonons or spin–orbit coupling, but for the values that name the coupling", "program": "dft", "known_error": "In our tests HSE06 closed several narrow gaps, of up to 0.3 eV, and an optical one of 0.75 eV. A zero can also be false where the real crystal has a lower symmetry."}, "notes": ["The calculation keeps the crystal's symmetry, so it could miss a gap that needs orbitals or charges to order, or atoms to pair."], "structure": {"cell": {"a": 19.459, "b": 4.392, "c": 8.95, "beta": 105.01}, "sites": [["La", "4i", 0.1573, 0, 0.5957], ["La", "4i", 0.1723, 0, 0.068], ["La", "4i", 0.4947, 0, 0.2724], ["As", "4i", 0.3339, 0, 0.1678], ["Te", "2a", 0, 0, 0], ["Te", "4i", 0.3319, 0, 0.6659], ["S", "2c", 0, 0, 0.5]], "relaxed_in": "r²SCAN+rVV10", "starting_structure": "a calculated one from the Alexandria database"}, "values": {"band_gap_eV": 0.0, "band_gap_with_spin_orbit_eV": 0.0}, "ground_state": {"method": "r²SCAN+rVV10", "program": "dft", "energy_above_hull_meV_per_atom": 6, "band_gap_eV": 0.0, "band_gap_with_spin_orbit_eV": 0.0, "magnetic_order": "none"}, "notes_on_the_results": {"notes": ["When HSE06 is made self-consistent with spin–orbit coupling, there is still no gap."]}, "run_times": {"this_property": ["HSE06 single point with band energies (12 atoms, 36 k-points, bands at 10 k-points): 43 s on 16 vCPUs (AMD EPYC).", "r²SCAN+SOC single point with band energies (12 atoms, 80 k-points, with a search for the band edges over many further k-points): 53 s on 16 vCPUs (AMD EPYC).", "HSE06+SOC single point with band energies (12 atoms, 36 k-points, bands at 3 k-points): 3.4 min on 32 vCPUs (AMD EPYC).", "r²SCAN single point (12 atoms, 24 k-points): 13 s on 4 vCPUs (AMD EPYC).", "r²SCAN single point (12 atoms, 288 k-points): 24 s on 16 vCPUs (AMD EPYC).", "r²SCAN single point with band energies (12 atoms, 135 k-points, bands at 196 k-points): 22 s on 16 vCPUs (AMD EPYC).", "Together these used 2.5 vCPU-hours."]}}